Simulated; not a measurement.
{"formula": "BiNbO4", "space_group": "C2/c", "property": "infrared spectrum", "method": {"name": "r²SCAN, from the harmonic vibrations at Γ and the Born charges", "program": "dft", "known_error": "In our tests of r²SCAN on 200 measured infrared and Raman lines of 41 crystals, half of the frequencies were within 1.6% and nine in ten within 7%, soft ones worst, but no intensity was compared with a measurement."}, "notes": ["By symmetry, the optical modes are 8Ag + 10Bg, seen in Raman spectra alone; and 7Au + 8Bu, seen in infrared spectra alone.", "Only a few kinds of bond are examined in naming a mode's motion, so it may also stretch others.", "The lines are at their harmonic, transverse frequencies. Stability away from Γ wasn't calculated. Intensities are areas, averaged over directions and for a mole of the formula as it's written. A relative one has the largest as 100, and is null where symmetry forbids the line. Brackets give the direction of the field that is absorbed. Only the main shares of the kinetic energy are given.", "The values leave out spin–orbit coupling.", "The remaining notes are on the crystal's structure and ground state.", "With spin–orbit coupling a gap in r²SCAN is usually too narrow, so it needn't be nearer the real one than the gap without."], "caution": "Some of these results are doubtful; see the notes after them.", "structure": {"cell": {"a": 7.176, "b": 11.265, "c": 5.112, "beta": 130.09}, "sites": [["Bi", "4e", 0, 0.134, 0.25], ["Nb", "4e", 0, 0.6002, 0.25], ["O", "8f", 0.1527, 0.2927, 0.6609], ["O", "8f", 0.2323, 0.4678, 0.1996]], "relaxed_in": "r²SCAN", "starting_structure": "a calculated one from the Alexandria database"}, "values": {"infrared_active_lines": 15, "strongest_line_cm-1": 525, "its_intensity_km_per_mol": 2144, "total_intensity_km_per_mol": 9630, "highest_polar_longitudinal_frequency_cm-1": 790, "lines": [{"frequency_cm-1": 68, "symmetry": "Bg", "relative_intensity": null, "raman_active": true, "kinetic_energy": "Bi 89%"}, {"frequency_cm-1": 75, "symmetry": "Bg", "relative_intensity": null, "raman_active": true, "kinetic_energy": "Bi 96%"}, {"frequency_cm-1": 75, "symmetry": "Ag", "relative_intensity": null, "raman_active": true, "kinetic_energy": "Bi 80%"}, {"frequency_cm-1": 83, "symmetry": "Au (∥ b)", "relative_intensity": 15, "raman_active": false, "kinetic_energy": "Bi 42%, Nb 34%, O 23%", "motion": "shifts NbO₄ groups"}, {"frequency_cm-1": 98, "symmetry": "Bu (⊥ b)", "relative_intensity": 35, "raman_active": false, "kinetic_energy": "Bi 39%, O 36%, Nb 25%", "motion": "stretches Bi–O"}, {"frequency_cm-1": 118, "symmetry": "Bu (⊥ b)", "relative_intensity": 51, "raman_active": false, "kinetic_energy": "O 63%, Bi 31%"}, {"frequency_cm-1": 150, "symmetry": "Bu (⊥ b)", "relative_intensity": 10, "raman_active": false, "kinetic_energy": "O 73%, Nb 22%"}, {"frequency_cm-1": 166, "symmetry": "Ag", "relative_intensity": null, "raman_active": true, "kinetic_energy": "Nb 45%, O 37%, Bi 18%"}, {"frequency_cm-1": 179, "symmetry": "Bg", "relative_intensity": null, "raman_active": true, "kinetic_energy": "Nb 71%, O 21%", "motion": "shifts NbO₄ groups"}, {"frequency_cm-1": 182, "symmetry": "Bu (⊥ b)", "relative_intensity": 0, "raman_active": false, "kinetic_energy": "O 73%, Nb 19%"}, {"frequency_cm-1": 208, "symmetry": "Bg", "relative_intensity": null, "raman_active": true, "kinetic_energy": "O 50%, Nb 47%", "motion": "shifts NbO₄ groups"}, {"frequency_cm-1": 216, "symmetry": "Ag", "relative_intensity": null, "raman_active": true, "kinetic_energy": "O 91%", "motion": "turns NbO₄ groups"}, {"frequency_cm-1": 237, "symmetry": "Au (∥ b)", "relative_intensity": 24, "raman_active": false, "kinetic_energy": "O 89%", "motion": "bends NbO₄ groups"}, {"frequency_cm-1": 242, "symmetry": "Bg", "relative_intensity": null, "raman_active": true, "kinetic_energy": "O 94%", "motion": "turns NbO₄ groups"}, {"frequency_cm-1": 251, "symmetry": "Au (∥ b)", "relative_intensity": 2, "raman_active": false, "kinetic_energy": "O 96%"}, {"frequency_cm-1": 274, "symmetry": "Bu (⊥ b)", "relative_intensity": 20, "raman_active": false, "kinetic_energy": "O 82%, Nb 17%", "motion": "stretches Bi–O"}, {"frequency_cm-1": 309, "symmetry": "Ag", "relative_intensity": null, "raman_active": true, "kinetic_energy": "O 90%", "motion": "bends NbO₄ groups"}, {"frequency_cm-1": 324, "symmetry": "Ag", "relative_intensity": null, "raman_active": true, "kinetic_energy": "O 99%", "motion": "bends NbO₄ groups"}, {"frequency_cm-1": 329, "symmetry": "Bu (⊥ b)", "relative_intensity": 26, "raman_active": false, "kinetic_energy": "O 83%, Nb 16%", "motion": "stretches Bi–O"}, {"frequency_cm-1": 334, "symmetry": "Bg", "relative_intensity": null, "raman_active": true, "kinetic_energy": "O 63%, Nb 36%"}, {"frequency_cm-1": 366, "symmetry": "Bg", "relative_intensity": null, "raman_active": true, "kinetic_energy": "O 99%", "motion": "bends NbO₄ groups"}, {"frequency_cm-1": 376, "symmetry": "Au (∥ b)", "relative_intensity": 27, "raman_active": false, "kinetic_energy": "O 85%", "motion": "bends NbO₄ groups"}, {"frequency_cm-1": 402, "symmetry": "Bg", "relative_intensity": null, "raman_active": true, "kinetic_energy": "O 96%", "motion": "bends NbO₄ groups"}, {"frequency_cm-1": 435, "symmetry": "Ag", "relative_intensity": null, "raman_active": true, "kinetic_energy": "O 100%", "motion": "bends NbO₄ groups"}, {"frequency_cm-1": 492, "symmetry": "Au (∥ b)", "relative_intensity": 2, "raman_active": false, "kinetic_energy": "O 98%", "motion": "bends NbO₄ groups"}, {"frequency_cm-1": 525, "symmetry": "Bu (⊥ b)", "relative_intensity": 100, "raman_active": false, "kinetic_energy": "O 72%, Nb 27%", "motion": "stretches Nb–O antisymmetrically"}, {"frequency_cm-1": 573, "symmetry": "Bg", "relative_intensity": null, "raman_active": true, "kinetic_energy": "O 88%", "motion": "stretches Nb–O antisymmetrically"}, {"frequency_cm-1": 576, "symmetry": "Bu (⊥ b)", "relative_intensity": 88, "raman_active": false, "kinetic_energy": "O 82%, Nb 17%", "motion": "stretches Nb–O antisymmetrically"}, {"frequency_cm-1": 591, "symmetry": "Ag", "relative_intensity": null, "raman_active": true, "kinetic_energy": "O 80%, Nb 18%", "motion": "stretches Nb–O antisymmetrically"}, {"frequency_cm-1": 593, "symmetry": "Au (∥ b)", "relative_intensity": 45, "raman_active": false, "kinetic_energy": "O 91%", "motion": "stretches Nb–O antisymmetrically"}, {"frequency_cm-1": 632, "symmetry": "Bg", "relative_intensity": null, "raman_active": true, "kinetic_energy": "O 86%", "motion": "stretches Nb–O antisymmetrically"}, {"frequency_cm-1": 757, "symmetry": "Au (∥ b)", "relative_intensity": 4, "raman_active": false, "kinetic_energy": "O 100%", "motion": "stretches Nb–O symmetrically"}, {"frequency_cm-1": 759, "symmetry": "Ag", "relative_intensity": null, "raman_active": true, "kinetic_energy": "O 97%", "motion": "stretches Nb–O symmetrically"}]}, "ground_state": {"method": "r²SCAN", "program": "dft", "energy_above_hull_meV_per_atom": 18, "magnetic_order": "none"}, "notes_on_the_results": {"notes": ["The second strongest line, at 576 cm⁻¹, is 88% as strong as the strongest, so a small error could make them change places.", "The Born charges, as means over directions and each element's atoms, are 5.54 for Bi, 6.32 for Nb and −2.97 for O. A line's dipole needn't follow from the mean Born charges, since their principal values run from 5.46 to 7.86 for Nb and from −5.20 to −1.16 for O.", "The remaining notes are on the crystal's structure and ground state.", "The crystal lies 18 meV per atom above another structure of this formula, a measured one (COD 1532718) in space group Pnna.", "Without spin–orbit coupling, a wide gap in r²SCAN of an oxide of Bi is typically within about 10% of the measured edge of absorption."]}, "run_times": {"this_property": ["r²SCAN DFPT Γ-point phonons, permittivity and Born charges with their ground state (12 atoms, 60 k-points, further k-points of its own for the field's response): 30 s on 16 vCPUs (AMD EPYC)."]}}